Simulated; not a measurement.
{"formula": "LuV6Sn6", "space_group": "P6/mmm", "property": "relaxed structure and formation energy", "method": {"name": "r²SCAN", "program": "dft", "known_error": "On alloys and other crystals with few anions or none in our tests, it missed measured formation enthalpies by 0.05 eV per atom and volumes by 1.5% on average. Its competing phases and elements may have used one too. Put on one zero, their energies agreed within 0.13 meV per atom in nine of ten, but about one magnetic run in fifty ended in another state."}, "notes": ["A learned potential took the relaxation's first steps, and DFT finished it. No distortion of lower symmetry was looked for, except any that an order of spins or orbitals brings, so the crystal may be unstable against one.", "The values with spin–orbit coupling rest on a further run, with no atom moved. All the others leave it out.", "The hull is built from a list of measured and predicted phases of these elements, in the same method. Most of those were relaxed by a learned potential and then loosely by DFT, which in a few left the potential's cell as it was.", "In our tests the cohesive energies of 22 transition metals missed by 0.4 eV per atom on average, and a compound carries its elements' errors in proportion.", "The states at the Fermi level are averaged over about 0.1 eV.", "A label such as Sn1 counts that element's sites, in the structure's order.", "Our list of phases has no other structure of this formula, so none was compared.", "r²SCAN puts grey tin, the reference for Sn, about 0.1 eV per atom too far below white tin, the metal (against the real difference in Mehl et al., arXiv:2010.07168). So a metal's formation energy can be about 0.1 eV too high for each Sn atom, as our fit to measured intermetallics also finds, with a wide scatter. That changes its energy above the hull only where elemental Sn is a competing phase."], "values": {"formation_energy_eV_per_atom": -0.241, "energy_above_hull_meV_per_atom": 0, "cohesive_energy_eV_per_atom": 4.24, "band_gap_eV": 0.0, "states_at_fermi_level_per_eV_per_atom": 0.3, "unenhanced_sommerfeld_coefficient_mJ_per_K2_per_mol_of_atoms": 0.7, "density_g_per_cm3": 8.35, "volume_Å3_per_atom": 18.24, "magnetic_order": "none", "formation_energy_with_spin_orbit_eV_per_atom": -0.241, "band_gap_with_spin_orbit_eV": 0.0, "states_at_fermi_level_with_spin_orbit_per_eV_per_atom": 0.3, "dimensions_of_bonding": 3, "is_polar": false, "nearest_neighbours_Å": {"V–V": 2.73, "V–Sn": 2.77, "Lu–Sn": 3.01}, "neighbours": {"Lu": "8 Sn (2 at 3.01 and 6 at 3.15 Å)", "V": "4 V at 2.73 Å and 6 Sn (2 at 2.77, 2 at 2.80 and 2 at 2.82 Å)", "Sn1": "6 V at 2.77 Å, 3 Lu at 3.15 Å and 3 Sn at 3.15 Å", "Sn2": "6 V at 2.80 Å and 9 Sn (3 at 3.15 and 6 at 3.53 Å)", "Sn3": "6 V at 2.82 Å, 1 Lu at 3.01 Å and 7 Sn (1 at 3.19 and 6 at 3.53 Å)"}, "shortest_distances_of_other_pairs_Å": {"Lu–V": 3.56}, "lowest_mixture_of_other_formulas": [{"formula": "V2Sn", "space_group": "I4/mmm", "share_of_atoms": 0.692, "formation_energy_eV_per_atom": -0.17, "structure_is_from": "OQMD"}, {"formula": "LuSn2", "space_group": "Cmcm", "share_of_atoms": 0.231, "formation_energy_eV_per_atom": -0.507, "structure_is_from": "the Materials Project"}, {"formula": "Sn", "share_of_atoms": 0.077}], "energy_above_that_mixture_meV_per_atom": -6}, "structure": {"cell": {"a": 5.455, "c": 9.202}, "sites": [["Lu", "1a", 0, 0, 0], ["V", "6i", 0.5, 0, 0.248], ["Sn", "2c", "1/3", "2/3", 0], ["Sn", "2d", "1/3", "2/3", 0.5], ["Sn", "2e", 0, 0, 0.3267]], "relaxed_in": "r²SCAN", "before_relaxation": {"source": "a calculated one from the Open Quantum Materials Database", "space_group": "P6/mmm", "cell": {"a": 5.473, "c": 9.188}, "sites": [["Lu", "1a", 0, 0, 0], ["V", "6i", 0.5, 0, 0.2482], ["Sn", "2c", "1/3", "2/3", 0], ["Sn", "2d", "1/3", "2/3", 0.5], ["Sn", "2e", 0, 0, 0.3297]]}}, "notes_on_the_results": {"notes": ["The formation energy is relative to hcp Lu (ferromagnetic in r²SCAN, unlike the real metal; the moments lower it by about 25 meV per atom), bcc V and grey Sn.", "The relaxed crystal is itself among the listed phases, one built by analogy with a form of YV₆Sn₆.", "No lower state came from starting with parallel spins."]}, "run_times": {"relaxation_and_ground_state": ["r²SCAN single point, 5 runs (13 atoms): from 11 s (196 k-points, light settings) to 28 s (486 k-points) on 4 vCPUs (AMD EPYC), summing to 91 s.", "r²SCAN relaxation (13 atoms, 196 k-points, 5 steps): 11 s on 16 vCPUs (AMD EPYC).", "r²SCAN single point with band energies (13 atoms, 245 k-points, bands at 90 k-points): 11 s on 16 vCPUs (AMD EPYC).", "r²SCAN single point with density of states (13 atoms, 108 k-points, 864-point k-mesh for the density of states): 27 s on 4 vCPUs (AMD EPYC).", "r²SCAN+SOC single point with density of states (13 atoms, 108 k-points, 864-point k-mesh for the density of states): 36 s on 16 vCPUs (AMD EPYC).", "Together these used 23 vCPU-minutes."]}}